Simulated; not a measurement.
{"formula": "PbMnCr2O8", "space_group": "C2/m", "property": "refractive index and optical absorption", "method": {"name": "r²SCAN+U by independent particles, moved to HSE06's gap, without excitons, local fields, phonons or spin–orbit coupling", "program": "dft", "known_error": "We have no test on magnets, and in our tests on 54 other crystals with direct gaps over 1.2 eV, it missed the refractive index measured below the gap by 3% on average."}, "notes": ["In a magnet one shift for all transitions is crude, and those within an ion's own shell, which colour many such crystals, are missing. If p, d or f levels of Pb form a band edge, spin–orbit coupling mixes them, which can brighten a weak or forbidden transition, though not one that parity forbids, and can shrink the spread between polarisations.", "The onsets share the error of HSE06's gap. In our tests on 44 magnetic insulators of 3d metals, HSE06 missed the measured gap, mostly an edge of absorption, by 0.7 eV on average, and was usually too wide.", "The remaining notes are on the crystal's structure and ground state.", "In our tests on oxides, the gap in r²SCAN with a U missed measured ones by 0.5 eV on average, and was about as often too wide as too narrow.", "r²SCAN+U can choose the wrong magnetic order, or give one to a crystal that really has none."], "structure": {"cell": {"a": 8.597, "b": 5.638, "c": 7.299, "beta": 92.15}, "sites": [["Pb", "2a", 0, 0, 0], ["Mn", "2c", 0, 0, 0.5], ["Cr", "4i", 0.3677, 0, 0.7276], ["O", "4i", 0.2372, 0, 0.5617], ["O", "4i", 0.2875, 0, 0.9262], ["O", "8j", 0.0239, 0.2551, 0.287]], "relaxed_in": "r²SCAN+U (U = 1.7 eV on Mn and 1 eV on Cr)", "starting_structure": "a calculated one from the Alexandria database"}, "values": {"refractive_index_at_long_wavelengths": 2.31, "electronic_permittivity": 5.33, "refractive_index_at_589_nm": 2.59, "refractive_index_at_589_nm_by_polarisation": {"at 27° from c": 2.46, "at 29° from a": 2.65, "along b": 2.67}, "birefringence_at_long_wavelengths": 0.085, "birefringence_at_589_nm": 0.213, "abbe_number": null, "onset_of_direct_absorption_at_1_per_μm_eV": 2.32, "onset_above_band_gap_eV": 0.1, "onset_of_direct_absorption_at_10_per_μm_eV": 2.56, "direct_absorption_at_589_nm_per_μm": 0, "efficiency_of_an_ideal_solar_cell_0.5_μm_thick_by_direct_absorption_percent": 15.8}, "ground_state": {"method": "r²SCAN+U", "program": "dft", "energy_above_hull_meV_per_atom": 44, "magnetic_order": "antiferromagnetic"}, "notes_on_the_results": {"notes": ["Every transition is moved up by 0.83 eV, which makes the least direct gap 2.22 eV, as in HSE06. That is also its band gap.", "The transition across r²SCAN+U's least direct gap is weak: its Kane energy 2|p|²/m is 0.05 eV, as a mean over polarisations. The first transition at that point whose mean Kane energy is 1 eV or more lies 1.67 eV higher.", "Some polarisation reaches 1 per μm at 2.24 eV, and at 2.44 eV all of them do, a spread of 0.20 eV. The first polarisation lies along b and the last at 36° from a, 90° apart.", "Up to 9 eV, the mean ε₂, smoothed by 0.1 eV, has peaks of 4.4 at 2.7 eV, 6.1 at 4.6 eV, 5.0 at 5.5 eV and 5.4 at 8.2 eV.", "The mean index rises by 0.5647 from 656 to 486 nm, for an Abbe number of 2.8, which doesn't count, since the crystal absorbs at or near those wavelengths.", "Sunlight (AM1.5G) offers 10.3 mA/cm² above the band gap of 2.22 eV, of which a film 500 nm thick on a mirror, with no reflection at its front, absorbs 9.0. With only the radiative loss of a perfect absorber with that gap, a film's efficiency would be 15.8%."]}, "run_times": {"this_property": ["HSE06 single point with band energies (24 atoms, 24 k-points, bands at 4 k-points, spin-polarised): 72 s on 16 vCPUs (Intel Xeon).", "r²SCAN+U single point with independent-particle optics (24 atoms, 120 k-points, 60-point k-mesh for the optics, 210 bands, k·p interpolation between the k-points, spin-polarised): 41 s on 16 vCPUs (AMD EPYC).", "r²SCAN+U single point with independent-particle optics (24 atoms, 120 k-points, 1 k-point for the optics, 62 empty bands, spin-polarised): 33 s on 16 vCPUs (AMD EPYC).", "Together these used 39 vCPU-minutes."]}}